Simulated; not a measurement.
{"formula": "In4Te3", "space_group": "Pnnm", "property": "surface energy and band edges", "of": {"face": "(1 0 0)", "termination": "In, with InTe3 at 0.16 Å beneath it as cut"}, "method": {"name": "r²SCAN+rVV10 on a slab, with HSE06 for the band edges that are marked so", "program": "dft", "known_error": "In our tests on ten faces, ionisation energies were on average 0.4 eV off in HSE06 and 0.8 in r²SCAN, and up to 1.1 and 1.7 too low (MgO), and seven faces' affinities 0.3 and 0.4 eV off on average, and up to 0.9 and 1.2; the surface energy is untested."}, "notes": ["Those differ slightly, which adds to the error of any difference between the runs, and can by itself fail a check.", "The cut breaks 8.6 In–Te (2.83 to 3.16 Å) bonds per nm², for the two new faces together.", "The slab is bare and stoichiometric. A learned potential (PET-OMat) chose its cut and starting positions, from which r²SCAN+rVV10 relaxed it, with its middle held. A reconstruction may have been missed.", "The remaining notes are on the crystal's structure and ground state.", "The ground state's band edges weren't searched for again with spin–orbit coupling, so its gap with that may be too wide. The ground state's two gaps alone don't show whether spin–orbit coupling has inverted the bands."], "caution": "Some of these results are doubtful; see the notes after them.", "values": {"surface_energy_J_per_m2": 0.47, "ionisation_energy_eV": 5.12, "electron_affinity_eV": 4.78, "ionisation_energy_hse06_eV": 5.19, "electron_affinity_hse06_eV": 4.72, "gap_at_face_eV": 0.33, "tensile_surface_stress_averaged_over_directions_N_per_m": 0.8, "outer_atoms_move_out_from_slab_middle_A": {"In": -0.68}}, "structure": {"cell": {"a": 12.838, "b": 15.713, "c": 4.454}, "sites": [["In", "4g", 0.0257, 0.1852, 0], ["In", "4g", 0.1063, 0.4292, 0], ["In", "4g", 0.1456, 0.0375, 0], ["In", "4g", 0.1554, 0.7145, 0], ["Te", "4g", 0.3525, 0.4241, 0], ["Te", "4g", 0.3598, 0.0961, 0], ["Te", "4g", 0.3628, 0.7758, 0]], "relaxed_in": "r²SCAN+rVV10", "starting_structure": "a measured one from the Crystallography Open Database", "slab": {"atoms": 56, "thickness_A": 25.7, "surface_cell": {"a": 4.45, "b": 15.71, "gamma": 90.0}}}, "ground_state": {"method": "r²SCAN+rVV10", "program": "dft", "energy_above_hull_meV_per_atom": 0, "magnetic_order": "none"}, "notes_on_the_results": {"notes": ["Relaxing forms new In–In bonds of 3.10 Å.", "The values leave out spin–orbit coupling, which takes the crystal's gap from 0.33 to 0.31 eV, and can move both band edges. If it inverts the bands, the real face may have states that cross the gap.", "Another cut of this face gives 0.51 J/m².", "The remaining notes are on the crystal's structure and ground state.", "In r²SCAN+rVV10, a gap as narrow as this crystal's is often half the real one, or less."]}, "run_times": {"this_property": ["The learned potential PET-OMat, first guess at the structure, which DFT may not use (28 atoms): 8 s on 4 vCPUs (Intel Xeon).", "The learned potential PET-OMat, screening and relaxations of candidate slabs, 3 runs (at most 128 atoms): from 64 s (1 face) to 6.8 min (12 faces) on 16 vCPUs, summing to 11 min.", "r²SCAN+rVV10 relaxation in a fixed cell (28 atoms, 10 k-points, cell with vacuum, 5 steps): 73 s on 4 vCPUs (Intel Xeon).", "r²SCAN+rVV10 relaxation in a fixed cell, 8 runs (cell with vacuum): from 37 s (28 atoms, 10 k-points, 6 steps) to 4.6 min (84 atoms, 18 k-points, 7 steps) on 16 vCPUs (AMD EPYC), summing to 14 min.", "r²SCAN+rVV10 single point, 4 runs (28 atoms): from 51 s (8 k-points, cell with vacuum) to 4.7 min (260 k-points) on 4 vCPUs, summing to 7.7 min.", "r²SCAN+rVV10 single point, 14 runs: from 13 s (28 atoms, 8 k-points, cell with vacuum) to 6.5 min (84 atoms, 26 k-points, cell with vacuum) on 16 vCPUs (AMD EPYC), summing to 20 min.", "r²SCAN+rVV10 single point with band energies, 5 runs: from 15 s (28 atoms, 24 k-points, bands at 1 k-point) to 4.2 min (84 atoms, 26 k-points, bands at 15 k-points, cell with vacuum) on 16 vCPUs (AMD EPYC), summing to 11 min.", "HSE06 single point (28 atoms, 10 k-points): 56 s on 32 vCPUs (AMD EPYC).", "HSE06 single point, 3 runs (28 atoms, 8 k-points, cell with vacuum): 12 to 19 min each on 16 vCPUs (AMD EPYC), summing to 49 min.", "HSE06 single point (56 atoms, 5 k-points, cell with vacuum): 83 min on 32 vCPUs (Intel Xeon).", "Together these used 73 vCPU-hours.", "These runs were for 5 cuts of its faces together."]}}